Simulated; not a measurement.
{"formula": "LaCu2Si", "space_group": "P6_3/mmc", "property": "magnetic ground state among collinear orders", "method": {"name": "r²SCAN", "program": "dft", "known_error": "On metals with no moment on V to Ni or in an f shell in our tests, it told rightly whether a magnet has a net moment or is an antiferromagnet in 4 of 7, gave moments to 7 of 18 that have no magnetic order, and made weak magnets' moments several times too large. Its competing phases and elements may have used any of our builds. Put on one zero, their energies agreed within 0.13 meV per atom in nine of ten, but about one magnetic run in fifty ended in another state."}, "notes": ["The moments are spins alone, and a site's is that within a sphere whose radius is about 0.4 of its atom's shortest bond."], "caution": "Some of these results are doubtful; see the notes after them.", "structure": {"cell": {"a": 4.12, "c": 10.125}, "sites": [["La", "2c", "1/3", "2/3", 0.25], ["Cu", "4f", "1/3", "2/3", 0.5484], ["Si", "2a", 0, 0, 0]], "relaxed_in": "r²SCAN", "starting_structure": "a calculated one from the Alexandria database"}, "values": {"magnetic_order": "ferromagnetic", "kind_of_order_is_decided_in_this_method": false, "net_moment_μB_per_formula_unit": 0.56, "magnetisation_T": 0.087, "site_moments_μB": {"La": 0.13}, "spin_polarisation_at_fermi_level_percent": -31, "list_of_orders": [{"order": "parallel spins", "energy_meV_per_magnetic_atom": 0}, {"order": "no moments", "energy_meV_per_magnetic_atom": 19.0}]}, "ground_state": {"method": "r²SCAN", "program": "dft", "energy_above_hull_meV_per_atom": 83}, "notes_on_the_results": {"notes": ["A rougher run with slight opposed spins ended close enough in energy to parallel spins that those may not be the lowest, so the kind of order isn't decided.", "By their coarse meshes of k-points, the list's energies can be several meV off.", "The polarisation is averaged over about 0.1 eV, and is negative since it favours the minority spin.", "DFT often gives a metal weak moments that the real one lacks, so this one's may not be real.", "This is the lowest state found from six collinear starts. The list's distances and energies, per La, are from rougher runs with fewer k-points, on the structure relaxed from parallel spins. With the full k-points, and relaxed only where that promised a gain, the best other state lies 28 meV per La higher. Most of the moment lies outside the spheres of the atoms that count as magnetic, so these energies aren't couplings between those atoms' spins. One rougher run, whose opposed spins are slight within the atomic spheres, ended 5.4 meV per La above parallel spins, and isn't counted among the other states. So parallel spins may lead by less or not at all."]}}